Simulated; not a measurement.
{"formula": "K2CrO4", "space_group": "Pnma", "property": "relaxed structure and ground state", "method": {"name": "AM05", "program": "VASP 6.6.1", "in_general": "The crystal is relaxed with density functional theory in VASP, a plane-wave PAW code, using AM05, a GGA functional, with spin. DFT starts from a learned potential's guess (PET-MAD or PET-OMat) where that lies near the starting structure, and from the starting structure too where the guess goes far. A few collinear magnetic orders are tried wherever a moment survives, and the relaxation keeps the starting symmetry unless such an order lowers it. All this is at 0 K, for perfectly ordered crystals, without zero-point energy, spin–orbit coupling, a Hubbard U or long-range dispersion forces. VASP gives the energies, forces and stresses, and our own optimiser moves the atoms and the cell, with the stress corrected for the finite cutoff."}, "values": {"volume_Å3_per_atom": 17.26, "density_g_per_cm3": 2.67, "band_gap_eV": 3.06, "least_direct_gap_eV": 3.06, "magnetic_order": "none"}, "structure": {"cell": {"a": 7.699, "b": 5.967, "c": 10.52}, "sites": [["K", "4c", 0.0061, 0.25, 0.1994], ["K", "4c", 0.3332, 0.25, 0.9239], ["Cr", "4c", 0.2743, 0.25, 0.5784], ["O", "4c", 0.1956, 0.25, 0.4325], ["O", "4c", 0.4866, 0.25, 0.5742], ["O", "8d", 0.2044, 0.0247, 0.6525]], "relaxed_in": "AM05", "starting_structure": "a measured one from the Crystallography Open Database", "before_relaxation": {"space_group": "Pnma", "cell": {"a": 7.663, "b": 5.922, "c": 10.388}, "sites": [["K", "4c", 0.0111, 0.25, 0.1998], ["K", "4c", 0.3346, 0.25, 0.9145], ["Cr", "4c", 0.271, 0.25, 0.5794], ["O", "4c", 0.1976, 0.25, 0.43], ["O", "4c", 0.4845, 0.25, 0.58], ["O", "8d", 0.1978, 0.0233, 0.6529]]}}, "measured": ["Measured at an unlisted temperature: a = 7.663 Å, b = 5.922 Å and c = 10.388 Å (McGinnety, Acta Crystallographica B, 1972; COD 9007570). The relaxed volume is 2.5% larger. In the measured cell, the relaxed fractional coordinates put every atom within 0.10 Å of its measured place."], "notes_on_the_results": {"notes": ["Relaxed K₂CrO₄: space group Pnma, 28 atoms in the primitive cell, 17.26 Å³ per atom, 2.67 g/cm³", "Neighbours: K1 has 9 O (7 at 2.76 to 2.88 and 2 at 3.26 Å). K2 has 10 O at 2.67 to 3.31 Å [1 more O at 3.86 Å]. Cr has 4 O (3 at 1.64 and 1 at 1.65 Å) [CrO₄ tetrahedron]. O1 has 1 Cr at 1.65 Å and 5 K at 2.76 to 3.17 Å. O2 has 1 Cr at 1.64 Å and 4 K (1 at 2.67, 1 at 2.88 and 2 at 3.26 Å). O3 has 1 Cr at 1.64 Å and 5 K at 2.78 to 3.31 Å. The shortest K–Cr distance is 3.40 Å and K–K 3.84 Å.", "Elemental O couldn't be calculated in AM05, so there is no formation energy.", "Magnetism: no moments survive from a start with parallel spins.", "Band gap (AM05): 3.06 eV, direct, at Γ."]}, "run_times": {"this_calculation": ["The learned potential PET-OMat, first guess at the structure, which DFT may not use (28 atoms): 11 s on 4 vCPUs (AMD EPYC).", "VASP, AM05 single point, 2 runs (28 atoms): 92 s (12 k-points, spin-polarised, light settings) and 3.5 min (54 k-points) on 32 vCPUs.", "The learned potential PET-OMat, finite-difference Hessian to precondition DFT's relaxation (28 atoms): 13 s on 4 vCPUs (AMD EPYC).", "VASP, AM05 relaxation (28 atoms, 12 k-points, 4 steps): 4.5 min on 32 vCPUs (AMD EPYC).", "VASP, AM05 single point with band energies (28 atoms, 24 k-points, bands at 72 k-points): 8.7 min on 32 vCPUs (AMD EPYC).", "Together these used 9.8 vCPU-hours."]}}